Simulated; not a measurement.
{"material": "amorphous In₇₅Hf₂₅ oxide", "family": "amorphous oxide semiconductors", "design": {"base": "In", "second": "Hf", "second_percent": 25, "third": null, "third_percent": 0, "fourth": null, "fourth_percent": 0}, "nominal_atomic_percent": {"Hf": 9.52, "In": 28.57, "O": 61.9}, "method": "One cell of this glass, which learned potentials quenched from the melt and DFT then relaxed. One cell's values scatter about the glass's. Springs kept the hot anions from pairing. So fast a quench leaves more disorder than a real glass has, and the composition may really crystallise or unmix. VASP then calculated the cells in r²SCAN+rVV10 at one k-point, without spin. A cell counts as relaxed if no force is over 0.15 eV/Å. A learned potential proposes how the ions follow a strain or a field, and directions in which it slides are pinned. That can leave one cell's modulus a fifth too high. The moduli are Voigt's averages, an upper bound. Neighbours are counted within 1.32 times the cation's usual distance to its three nearest anions, and their means are over the cations. The mean bond length averages each kind of bond's median. The formation energy is from the elements' crystals and molecules, whose runs had their own cutoff and k-meshes, with no correction. The electrons' responses are plain r²SCAN's. ε∞ is from our DFT code, by perturbation theory on a 3×3×3 mesh, with the cells as VASP had relaxed them. The ions' part of κ is VASP's, with Born charges from a finite field at one k-point. The spectrum is VASP's, of independent electrons on a 3×3×3 mesh, with the empty bands raised by HSE06's shift. Tauc's line is fitted where α is 30,000 to 200,000 per cm, and no gap is given where it ends well below the cells' lowest transitions. The index is at 633 nm, from our DFT code's ε∞, with that spectrum's dispersion.", "check_against_measurements": {"summary": "Against measurements on dense films and bulk glasses of oxides and oxynitrides, this method's mean error, and its root-mean-square error in a change, were: density 1% low and 5% (45 cases); Young's modulus 18% low and 21% (29 cases); index 1% high and 3% (34 cases); dielectric constant κ 3% low and 37% (76 cases); Tauc gap 13% low and 23% (31 cases, and 1 with no value). Over amorphous materials of all sorts, they were 1% high and 2% for 50 bond lengths, and 1% high and 13% for 53 coordination numbers. No formation energy or thermal conductivity was compared. Those cases had ε∞ from VASP's finite field at one k-point, so the index and κ with our DFT code's ε∞ haven't been compared with measurements.", "properties": {"density": {"bar": "met", "least_change_taken_as_resolved": "12%"}, "Young's modulus": {"bar": "missed, with an error in a change of 21% (23% among films), against a bar of 11% and 64% for predicting no change", "least_change_taken_as_resolved": "26%"}, "refractive index": {"bar": "missed, with an error in a change of 4.1% among films, against a bar of 3.5% and 19% for predicting no change", "least_change_taken_as_resolved": "7%"}, "dielectric constant κ": {"bar": "missed, with an error in a change of 37% (45% among films), against a bar of 15% and 90% for predicting no change", "least_change_taken_as_resolved": "57%"}, "mean bond length": {"bar": "missed, with an error in a change of 2.7% among films, against a bar of 2% and 22% for predicting no change", "least_change_taken_as_resolved": "4%"}, "mean coordination number": {"bar": "missed, with an error in a change of 13% (15% among films), against a bar of 10% and 69% for predicting no change", "least_change_taken_as_resolved": "17%"}}}, "atoms_in_the_cell": {"Hf": 10, "In": 28, "O": 62}, "density_g_per_cm3": 7.767, "youngs_modulus_gpa": 111.516, "mean_coordination": 5.789, "mean_bond_length_angstrom": 2.14, "formation_energy_ev_per_atom": -2.352, "static_dielectric_constant": 18.052, "refractive_index": 2.164, "bulk_modulus_gpa": 100.864, "shear_modulus_gpa": 42.378, "electronic_dielectric_constant": 4.479, "hse06_gap_between_levels_at_gamma_ev": 2.855, "failures": [], "structure_from_the_learned_potential": {"cubic_cell_side_angstrom": 10.897, "positions_angstrom": {"Hf": [[2.579, 1.128, 7.302], [7.354, 10.206, 2.635], [7.502, 8.884, 10.516], [6.4, 6.377, 7.103], [4.724, 9.106, 8.907], [1.086, 9.218, 7.885], [9.954, 1.697, 7.173], [3.134, 6.297, 6.918], [9.794, 2.428, 3.11], [4.378, 8.866, 1.564]], "In": [[8.437, 3.683, 9.338], [10.211, 0.395, 10.643], [6.395, 0.996, 7.511], [9.595, 6.751, 8.955], [0.971, 8.436, 0.037], [1.356, 3.325, 1.561], [4.054, 0.879, 3.915], [8.647, 4.62, 5.626], [3.387, 1.043, 10.525], [1.466, 3.579, 5.166], [10.109, 10.423, 5.232], [4.725, 3.837, 5.445], [9.897, 8.214, 2.59], [6.79, 6.682, 3.588], [0.88, 3.609, 9.0], [7.988, 9.068, 7.261], [6.428, 5.898, 10.842], [4.63, 3.958, 1.672], [5.204, 3.569, 8.981], [2.795, 5.978, 10.03], [6.602, 1.08, 0.023], [1.309, 0.319, 2.36], [10.69, 6.946, 5.684], [6.96, 2.095, 4.196], [9.242, 5.454, 1.25], [5.43, 9.145, 5.26], [1.899, 6.454, 2.433], [2.324, 8.884, 4.445]], "O": [[8.975, 8.842, 9.099], [8.873, 9.553, 3.885], [6.499, 7.858, 8.522], [7.785, 4.154, 0.423], [10.135, 4.843, 9.561], [4.572, 4.922, 10.509], [0.942, 10.384, 4.187], [0.707, 10.116, 9.681], [3.625, 7.39, 8.696], [0.07, 6.854, 1.22], [3.716, 9.889, 10.613], [2.947, 5.027, 5.304], [7.163, 7.95, 5.694], [0.626, 0.125, 7.013], [2.038, 1.779, 9.154], [3.212, 2.151, 5.556], [5.605, 7.992, 0.058], [5.027, 2.786, 3.467], [0.112, 9.715, 1.427], [8.479, 0.228, 7.043], [10.71, 1.576, 1.386], [6.943, 2.216, 9.146], [8.859, 3.323, 7.211], [10.029, 1.977, 9.231], [2.741, 7.479, 0.654], [8.791, 6.447, 3.154], [6.571, 5.3, 5.252], [4.734, 7.319, 6.229], [6.275, 10.336, 9.583], [8.292, 10.811, 0.284], [0.681, 7.514, 9.04], [0.94, 2.661, 7.003], [3.254, 10.29, 2.609], [9.755, 1.612, 5.066], [1.75, 4.329, 10.738], [0.65, 7.537, 3.848], [5.771, 10.5, 1.408], [4.986, 2.379, 0.177], [8.124, 1.234, 2.646], [5.786, 9.962, 7.169], [3.416, 7.713, 3.139], [6.844, 5.076, 8.776], [2.958, 10.063, 7.977], [5.9, 8.577, 3.183], [2.633, 1.678, 1.449], [0.957, 2.378, 3.574], [8.316, 6.833, 10.665], [6.26, 2.517, 6.085], [2.107, 5.124, 8.171], [6.121, 0.135, 4.226], [8.752, 6.331, 7.017], [10.453, 4.138, 2.228], [4.775, 4.919, 7.319], [8.325, 3.619, 3.857], [1.782, 7.788, 6.36], [4.413, 1.701, 8.2], [2.777, 4.601, 2.46], [10.735, 4.94, 5.374], [10.202, 8.763, 6.584], [8.058, 8.647, 1.549], [5.851, 5.634, 2.024], [3.618, 10.257, 5.341]]}}, "structure_relaxed_by_dft": {"cubic_cell_side_angstrom": 10.86, "positions_angstrom": {"Hf": [[2.65, 1.098, 7.169], [7.31, 10.185, 2.608], [7.473, 8.833, 10.481], [6.39, 6.362, 7.098], [4.698, 9.062, 8.854], [1.079, 9.204, 7.873], [9.969, 1.707, 7.132], [3.114, 6.29, 6.908], [9.754, 2.437, 3.086], [4.355, 8.776, 1.587]], "In": [[8.417, 3.66, 9.311], [10.14, 0.364, 10.6], [6.417, 1.034, 7.415], [9.599, 6.718, 8.945], [1.027, 8.422, 0.07], [1.363, 3.278, 1.56], [4.019, 0.904, 3.801], [8.605, 4.597, 5.601], [3.3, 0.96, 10.518], [1.484, 3.596, 5.105], [10.017, 10.398, 5.232], [4.723, 3.861, 5.39], [9.853, 8.185, 2.584], [6.764, 6.688, 3.587], [0.904, 3.553, 8.95], [7.979, 9.033, 7.25], [6.408, 5.874, 10.808], [4.609, 3.954, 1.633], [5.159, 3.542, 8.938], [2.761, 5.94, 10.026], [6.536, 1.072, 0.013], [1.254, 0.296, 2.381], [10.624, 6.927, 5.66], [6.938, 2.117, 4.129], [9.206, 5.437, 1.284], [5.392, 9.163, 5.255], [1.886, 6.402, 2.496], [2.321, 8.871, 4.47]], "O": [[8.988, 8.839, 9.101], [8.804, 9.531, 3.867], [6.521, 7.844, 8.521], [7.762, 4.12, 0.434], [10.134, 4.802, 9.52], [4.554, 4.902, 10.478], [0.886, 10.319, 4.195], [0.764, 10.112, 9.68], [3.634, 7.325, 8.716], [0.082, 6.834, 1.219], [3.654, 9.778, 10.586], [2.942, 5.073, 5.26], [7.13, 7.924, 5.672], [0.634, 0.12, 6.976], [2.092, 1.744, 9.058], [3.225, 2.196, 5.449], [5.589, 7.946, 0.075], [5.032, 2.795, 3.394], [0.066, 9.683, 1.416], [8.49, 0.228, 6.995], [10.668, 1.58, 1.355], [6.921, 2.193, 9.105], [8.861, 3.328, 7.197], [10.006, 1.951, 9.19], [2.759, 7.418, 0.723], [8.778, 6.429, 3.201], [6.523, 5.305, 5.237], [4.713, 7.384, 6.303], [6.219, 10.277, 9.577], [8.222, 10.75, 0.32], [0.71, 7.496, 9.039], [0.99, 2.632, 6.932], [3.188, 10.18, 2.621], [9.69, 1.637, 5.034], [1.801, 4.229, 10.691], [0.64, 7.525, 3.851], [5.689, 10.494, 1.422], [4.897, 2.346, 0.114], [8.091, 1.246, 2.596], [5.805, 9.953, 7.147], [3.426, 7.643, 3.21], [6.818, 5.052, 8.75], [2.975, 10.001, 7.94], [5.856, 8.577, 3.181], [2.657, 1.623, 1.517], [0.941, 2.331, 3.563], [8.308, 6.796, 10.635], [6.303, 2.58, 6.022], [2.083, 5.109, 8.143], [6.084, 0.158, 4.205], [8.703, 6.315, 7.011], [10.462, 4.157, 2.247], [4.757, 4.924, 7.287], [8.293, 3.656, 3.797], [1.765, 7.78, 6.364], [4.433, 1.728, 8.013], [2.766, 4.551, 2.482], [10.704, 4.923, 5.377], [10.155, 8.731, 6.583], [7.983, 8.574, 1.563], [5.825, 5.636, 2.022], [3.566, 10.347, 5.358]]}}, "run_times": ["r²SCAN response to a field in our DFT code, 4 runs (97 to 100 atoms): 31 to 33 s each on one H100."]}